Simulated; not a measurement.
{"formula": "Na2BaOsO5", "space_group": "Immm", "property": "band gap", "method": {"name": "HSE06, without phonons or spin–orbit coupling", "program": "dft", "known_error": "In our one test on a magnet of a 4d or 5d metal HSE06's gap was about 2 eV wider than the measured one, and in 44 magnetic insulators of 3d metals it missed by 0.7 eV on average."}, "notes": ["Whether the gap is direct is judged in the zone of the magnetic cell, which is twice as large as the crystal's primitive cell and folds its bands.", "HSE06 with spin–orbit coupling isn't set up here for magnets.", "Spin–orbit coupling, which is left out, may change this gap.", "An atomic sphere holds only a third to three quarters of a 4d or 5d ion's spin.", "The remaining notes are on the crystal's structure and ground state.", "The magnetic orders were compared without spin–orbit coupling, which is strong on Os, and can change which is lowest.", "r²SCAN can choose the wrong magnetic order, or give one to a crystal that really has none."], "caution": "Some of these results are doubtful; see the notes after them.", "values": {"band_gap_eV": 1.25, "gap_type": "indirect", "least_direct_gap_eV": 1.49, "band_gap_with_spin_orbit_eV": null, "sizes_of_the_largest_moments_within_atomic_spheres_μB": {"Os": 0.83}}, "structure": {"cell": {"a": 3.883, "b": 5.784, "c": 11.046}, "sites": [["Na", "4i", 0, 0, 0.2805], ["Ba", "2b", 0, 0.5, 0.5], ["Os", "2d", 0.5, 0, 0.5], ["O", "2c", 0.5, 0.5, 0], ["O", "8l", 0, 0.267, 0.1217]], "relaxed_in": "r²SCAN", "starting_structure": "a calculated one from the Alexandria database"}, "ground_state": {"method": "r²SCAN", "program": "dft", "energy_above_hull_meV_per_atom": 57, "band_gap_eV": 0.15, "band_gap_with_spin_orbit_eV": 0.22, "magnetic_order": "antiferromagnetic"}, "notes_on_the_results": {"notes": ["HSE06 can hold up moments and open a false gap in a compound of a 4d or 5d metal that is really a metal, as many ruthenates and molybdates are."]}, "run_times": {"this_property": ["HSE06 single point with band energies, 2 runs (18 atoms, 30 k-points, spin-polarised): 38 s (bands at 4 k-points) and 47 s (bands at 5 k-points) on 16 vCPUs (Intel Xeon)."]}}